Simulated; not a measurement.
{"material": "amorphous SiO₂/largely crystalline HfO₂ with an oxide layer of 75% Sr and 25% Mo", "family": "dipole layers between amorphous silica and largely crystalline hafnia", "design": {"dopant": "Sr", "codopant": "Mo", "share": 25}, "added_cations_1e14_per_cm2": {"Mo": 1.81, "Sr": 5.44}, "method": "Learned potentials made this structure. NEP89 quenched the two films, and PET-MAD relaxed them, and then, with every mass set to 25 u, melted the middle of the stack at 5000 K, held it at 3200 K for 4.5 ps, cooled it to 1400 K in 9 ps and then to 100 K, and relaxed it. r²SCAN at 500 eV (PAW, Γ point, dipole correction) then relaxed it for up to 12 steps, towards 0.12 eV/Å. Atoms tagged 0 stayed where the potentials put them, and those tagged 2 moved as one body. The undoped stacks' and crystalline oxides' values were calculated beforehand in the DFT code, with the same PAW files. A threshold shift is the vacuum step of a blank, which is the same stack with a layer of HfO₂, less this stack's.", "check_against_measurements": "This method missed its check: for six elements, differences between mean shifts were 0.32 V off, where 0.25 was allowed and predicting no change gives 0.44. That supports a large change's direction, and not its size. The other quantities are unchecked. No measured shift was compared for Mo. Measured with Sr alone, in other stacks: the most negative of five caps of unknown dose (Kirsch et al., Applied Physics Letters, 2008), whose shifts were 0.25 to 0.6 V in size (Sivasubramani et al., VLSI Symposium 2007).", "limits": "There is no silicon channel, gate metal or fixed charge, and the layer was put at the interface by hand. The potentials have no explicit long-range electrostatics. PET-MAD's energies favour large dipoles more than r²SCAN's do, so it probably exaggerates differences between layers. The slab's free faces can set its gap. The melt's height is fixed by an assumed volume for each oxide, which the added thickness mostly repeats.", "note": "This is one small glass. Its step scatters from glass to glass by 0.6 to 1.2 V, depending on the layer, so only the mean of many is a prediction. A state's shares are as the DFT code divides it among the atoms, and another division would give other shares.", "zero_of_the_shifts": "The blank only adds HfO₂ to HfO₂, which should shift nothing, yet its vacuum step lies 0.26 ± 0.05 V from that of the stack with no layer, for an unknown cause. So the zero of these shifts is unsure by about that much, and those from the blank were mostly more negative than the measured ones.", "threshold_shift_of_all_cells_V": {"mean": -0.851, "standard_error": 0.081, "cells": 127, "mean_from_the_stack_with_no_layer": -0.588}, "r2SCAN": {"vacuum_step_hafnia_less_silica_eV": -0.795, "slab_gap_eV": 2.379, "highest_filled_state_shares": {"O": 0.94, "Si": 0.04, "Hf": 0.0, "Sr": 0.02, "Mo": 0.0}, "lowest_empty_state_shares": {"O": 0.4, "Si": 0.02, "Hf": 0.0, "Sr": 0.01, "Mo": 0.58}, "threshold_shift_V": -0.601, "largest_force_left_eV_per_angstrom": 0.657, "dopants": {"Mo": {"effective_coordination_number": 3.96, "oxygen_bond_angstrom": 1.775, "share_of_its_oxygens_on_Si": 0.44, "share_of_its_oxygens_on_Hf": 0.11}, "Sr": {"effective_coordination_number": 5.48, "oxygen_bond_angstrom": 2.535, "share_of_its_oxygens_on_Si": 0.45, "share_of_its_oxygens_on_Hf": 0.45}}, "Si_O_Si_bridges": 43, "oxygens_on_one_Si": 10, "O_O_bonds": 0}, "structure_from_the_learned_potentials": {"cell_angstrom": [10.5, 10.5, 29.0], "elements": "O O Si O Si O O O O O Si Si O O O O O O O Si O O Si O O O O O Si O O O O Si O Si O Si O O Si O O O Si O O O Si O Si Si Si Si Si O O O O O O O O O Si Si Si Si O Si O Si O O O Hf O O O O O O O Hf Hf O O O O O Hf Hf O O O O O O Hf Hf O O Hf O Hf O O Hf Hf O Hf Hf O O Hf O Hf O O Hf O O O O O O Hf O Hf O O Hf O O O Hf O Hf Hf O O Hf Hf O Sr Sr Sr O O O O O O O O O Mo Sr O Sr Sr Mo O O", "tags": "11101100100001111100010011001010101110101001101101000000001100000111111121221212111222211121221111211111122112211222122221212222112211121122211211111111111111111111", "positions_angstrom": [[1.426, 5.455, 14.169], [10.326, 4.733, 9.543], [1.345, 0.702, 9.159], [2.556, 7.418, 8.538], [1.283, 3.949, 13.471], [4.22, 9.798, 14.464], [2.048, 0.667, 7.711], [3.734, 3.728, 5.777], [1.278, 9.638, 9.612], [0.396, 8.59, 7.493], [4.088, 7.032, 8.188], [5.14, 9.681, 6.659], [4.251, 5.845, 7.1], [2.34, 5.286, 17.999], [5.973, 10.279, 12.408], [3.418, 5.887, 11.57], [0.182, 7.313, 9.68], [1.156, 7.988, 14.233], [7.866, 5.01, 7.388], [4.957, 4.532, 6.462], [5.914, 10.472, 7.86], [8.304, 10.437, 8.987], [1.022, 4.642, 8.351], [4.654, 8.32, 7.398], [1.963, 3.864, 12.019], [6.419, 9.028, 10.09], [7.579, 8.41, 7.689], [7.849, 2.363, 8.128], [2.97, 4.432, 10.856], [9.134, 9.117, 5.617], [10.39, 1.451, 8.963], [1.551, 3.405, 7.439], [7.072, 4.238, 9.761], [1.189, 8.236, 8.842], [8.35, 7.634, 16.743], [10.162, 6.078, 10.529], [4.058, 10.073, 10.656], [7.139, 3.821, 8.208], [9.487, 6.495, 14.27], [9.204, 5.132, 5.245], [0.509, 6.705, 13.574], [6.347, 9.361, 5.583], [3.873, 10.435, 5.986], [2.257, 4.85, 9.42], [5.345, 9.326, 11.265], [7.524, 7.031, 5.502], [6.119, 5.712, 11.689], [1.844, 2.986, 14.634], [2.306, 0.413, 6.127], [2.326, 1.378, 10.256], [7.704, 5.474, 5.84], [7.001, 9.549, 8.683], [0.225, 5.644, 5.633], [2.143, 3.384, 5.897], [7.676, 8.526, 6.064], [5.615, 3.677, 7.679], [6.231, 4.824, 5.433], [2.024, 1.841, 5.394], [4.921, 6.7, 9.525], [7.821, 3.866, 12.209], [0.423, 7.21, 5.177], [0.58, 5.734, 7.227], [1.295, 9.807, 5.462], [1.266, 4.502, 5.068], [0.193, 8.676, 5.902], [4.833, 6.504, 11.132], [7.455, 5.005, 11.131], [8.779, 1.455, 9.156], [8.58, 6.122, 10.865], [2.898, 0.446, 11.503], [4.267, 3.605, 10.615], [4.982, 0.426, 13.636], [9.131, 6.844, 22.097], [3.726, 2.187, 16.626], [7.381, 9.596, 23.87], [5.634, 8.307, 23.491], [3.695, 8.183, 19.689], [2.136, 4.324, 21.907], [0.185, 0.883, 16.246], [3.885, 1.914, 23.929], [0.409, 8.376, 19.267], [2.898, 7.645, 16.917], [1.678, 2.851, 18.276], [9.137, 3.065, 23.495], [0.383, 0.48, 22.396], [5.639, 4.315, 21.91], [0.387, 1.914, 23.924], [8.964, 5.53, 18.185], [0.39, 0.284, 20.247], [7.382, 0.183, 20.296], [9.132, 8.308, 23.489], [9.213, 9.451, 19.828], [3.878, 9.598, 23.865], [7.382, 7.156, 23.917], [3.796, 2.93, 19.928], [0.215, 1.834, 11.627], [3.863, 5.495, 20.174], [5.687, 5.4, 18.182], [7.383, 5.724, 22.391], [7.465, 1.633, 18.621], [5.681, 7.938, 18.144], [3.934, 0.168, 20.262], [5.659, 9.34, 19.703], [5.657, 2.718, 18.318], [2.109, 9.441, 19.797], [3.88, 7.158, 23.917], [3.883, 4.353, 23.862], [2.204, 4.242, 19.732], [2.588, 3.733, 16.377], [0.379, 9.599, 23.861], [3.881, 5.727, 22.391], [7.297, 6.659, 18.483], [7.315, 5.572, 20.247], [7.387, 1.912, 23.932], [3.884, 0.48, 22.403], [0.385, 4.354, 23.858], [3.966, 6.753, 18.251], [5.637, 9.566, 21.912], [2.134, 6.846, 22.093], [5.637, 3.062, 23.497], [2.136, 1.594, 22.108], [5.678, 0.237, 18.307], [5.633, 6.84, 22.1], [8.994, 0.053, 18.207], [2.13, 9.57, 21.907], [9.135, 4.319, 21.907], [2.136, 3.066, 23.493], [5.636, 1.591, 22.115], [4.003, 1.462, 18.508], [7.36, 3.09, 20.065], [9.134, 1.594, 22.111], [7.385, 0.477, 22.404], [0.406, 5.108, 20.235], [7.62, 8.205, 19.725], [7.708, 2.148, 16.785], [2.132, 8.31, 23.486], [2.236, 0.194, 18.256], [5.585, 4.099, 19.785], [0.382, 5.729, 22.385], [7.388, 4.352, 23.865], [9.127, 9.569, 21.91], [9.061, 4.29, 19.76], [0.362, 1.23, 18.102], [0.384, 7.158, 23.913], [0.546, 6.966, 17.287], [3.638, 7.324, 14.602], [8.305, 0.33, 15.562], [0.358, 6.314, 11.999], [8.807, 1.208, 13.405], [5.911, 1.539, 14.293], [4.905, 7.916, 11.939], [3.885, 1.257, 12.615], [6.658, 6.031, 15.06], [7.473, 8.631, 14.296], [9.507, 2.569, 18.884], [8.321, 1.912, 10.646], [9.291, 2.418, 12.286], [1.858, 0.107, 14.626], [10.173, 3.746, 13.319], [5.916, 3.416, 15.84], [5.887, 2.292, 11.446], [7.96, 7.171, 15.044], [1.844, 10.174, 12.352], [3.922, 4.944, 15.783]]}, "structure_after_r2SCAN": {"cell_angstrom": [10.5, 10.5, 29.0], "elements": "O O Si O Si O O O O O Si Si O O O O O O O Si O O Si O O O O O Si O O O O Si O Si O Si O O Si O O O Si O O O Si O Si Si Si Si Si O O O O O O O O O Si Si Si Si O Si O Si O O O Hf O O O O O O O Hf Hf O O O O O Hf Hf O O O O O O Hf Hf O O Hf O Hf O O Hf Hf O Hf Hf O O Hf O Hf O O Hf O O O O O O Hf O Hf O O Hf O O O Hf O Hf Hf O O Hf Hf O Sr Sr Sr O O O O O O O O O Mo Sr O Sr Sr Mo O O", "tags": "11101100100001111100010011001010101110101001101101000000001100000111111121221212111222211121221111211111122112211222122221212222112211121122211211111111111111111111", "positions_angstrom": [[1.351, 5.406, 14.072], [10.316, 4.688, 9.513], [1.284, 0.684, 9.119], [2.556, 7.418, 8.538], [1.246, 3.922, 13.325], [4.109, 9.993, 14.527], [2.048, 0.667, 7.711], [3.734, 3.728, 5.777], [1.197, 9.638, 9.597], [0.396, 8.59, 7.493], [4.088, 7.032, 8.188], [5.14, 9.681, 6.659], [4.251, 5.845, 7.1], [2.104, 5.202, 17.748], [5.825, 10.311, 12.394], [3.414, 5.862, 11.547], [0.182, 7.281, 9.637], [0.78, 7.912, 14.229], [7.866, 5.01, 7.388], [4.957, 4.532, 6.462], [5.914, 10.472, 7.86], [8.298, 10.45, 8.986], [1.022, 4.642, 8.351], [4.654, 8.32, 7.398], [1.858, 3.851, 11.851], [6.478, 9.016, 10.108], [7.579, 8.41, 7.689], [7.849, 2.363, 8.128], [2.96, 4.431, 10.793], [9.134, 9.117, 5.617], [10.378, 1.485, 8.915], [1.551, 3.405, 7.439], [7.06, 4.213, 9.76], [1.189, 8.236, 8.842], [8.262, 7.555, 16.434], [10.118, 6.052, 10.458], [4.127, 10.065, 10.429], [7.139, 3.821, 8.208], [9.308, 6.192, 14.075], [9.204, 5.132, 5.245], [0.324, 6.587, 13.502], [6.347, 9.361, 5.583], [3.873, 10.435, 5.986], [2.268, 4.896, 9.373], [5.336, 9.329, 11.21], [7.524, 7.031, 5.502], [6.113, 5.721, 11.675], [1.872, 2.94, 14.419], [2.306, 0.413, 6.127], [2.151, 1.274, 10.334], [7.704, 5.474, 5.84], [7.001, 9.549, 8.683], [0.225, 5.644, 5.633], [2.143, 3.384, 5.897], [7.676, 8.526, 6.064], [5.615, 3.677, 7.679], [6.231, 4.824, 5.433], [2.024, 1.841, 5.394], [4.927, 6.702, 9.517], [7.84, 3.888, 12.178], [0.423, 7.21, 5.177], [0.58, 5.734, 7.227], [1.295, 9.807, 5.462], [1.266, 4.502, 5.068], [0.193, 8.676, 5.902], [4.824, 6.504, 11.12], [7.45, 5.011, 11.114], [8.78, 1.459, 9.138], [8.535, 6.145, 10.763], [2.872, 0.175, 11.34], [4.24, 3.582, 10.57], [4.781, 0.544, 13.54], [9.047, 6.599, 21.746], [3.658, 2.17, 16.386], [7.297, 9.352, 23.519], [5.55, 8.063, 23.139], [3.622, 7.949, 19.261], [2.051, 4.08, 21.556], [0.102, 0.774, 15.939], [3.801, 1.669, 23.578], [0.331, 8.163, 18.933], [2.758, 7.579, 16.606], [1.52, 2.745, 17.938], [9.053, 2.821, 23.144], [0.299, 0.236, 22.045], [5.555, 4.071, 21.559], [0.303, 1.67, 23.573], [8.86, 5.306, 17.784], [0.309, 0.068, 19.895], [7.305, -0.046, 19.945], [9.048, 8.064, 23.138], [9.142, 9.214, 19.489], [3.794, 9.354, 23.514], [7.298, 6.912, 23.566], [3.685, 2.719, 19.547], [0.119, 1.279, 12.358], [3.794, 5.276, 19.805], [5.666, 5.125, 17.838], [7.299, 5.48, 22.039], [7.408, 1.4, 18.323], [5.6, 7.683, 17.748], [3.853, -0.066, 19.918], [5.559, 9.072, 19.33], [5.614, 2.45, 18.05], [2.057, 9.211, 19.431], [3.796, 6.914, 23.565], [3.799, 4.109, 23.511], [2.106, 4.071, 19.425], [2.516, 3.705, 16.192], [0.294, 9.355, 23.51], [3.797, 5.483, 22.039], [7.21, 6.436, 18.128], [7.245, 5.372, 19.898], [7.303, 1.667, 23.58], [3.8, 0.236, 22.051], [0.301, 4.11, 23.507], [3.869, 6.486, 17.739], [5.553, 9.322, 21.561], [2.05, 6.602, 21.741], [5.553, 2.818, 23.146], [2.052, 1.35, 21.757], [5.586, -0.033, 17.95], [5.549, 6.596, 21.749], [8.959, -0.173, 17.872], [2.046, 9.326, 21.556], [9.051, 4.075, 21.556], [2.052, 2.821, 23.142], [5.552, 1.346, 21.764], [3.952, 1.228, 18.166], [7.297, 2.894, 19.746], [9.05, 1.35, 21.76], [7.3, 0.233, 22.052], [0.297, 4.906, 19.917], [7.532, 7.992, 19.356], [7.575, 1.813, 16.453], [2.048, 8.066, 23.135], [2.158, 0.038, 17.931], [5.504, 3.877, 19.457], [0.298, 5.485, 22.034], [7.304, 4.108, 23.514], [9.043, 9.325, 21.559], [8.972, 4.098, 19.405], [0.299, 1.065, 17.813], [0.299, 6.914, 23.561], [0.431, 6.846, 16.902], [3.383, 7.621, 14.264], [8.378, -0.033, 15.404], [0.312, 6.247, 11.92], [8.204, 1.486, 13.497], [5.568, 1.887, 13.901], [4.864, 7.934, 11.899], [3.618, 1.145, 12.464], [6.489, 5.948, 14.867], [7.437, 8.465, 13.925], [9.4, 2.364, 18.543], [8.453, 1.894, 10.671], [9.211, 2.29, 12.392], [1.694, 0.333, 14.21], [10.14, 3.69, 13.224], [5.896, 3.388, 15.71], [5.86, 2.345, 11.52], [7.827, 7.027, 14.77], [2.142, 9.572, 12.174], [3.849, 5.063, 15.865]]}, "run_times": ["melt and quench of 2 cells with the learned potential PET-MAD, 64 runs (164 atoms): 2,013 to 4,847 s each on 4 vCPUs (AMD EPYC, Intel Xeon).", "r²SCAN relaxation, 128 runs (164 atoms): 104 to 1,006 s each on 16 vCPUs (AMD EPYC, Intel Xeon).", "HSE06 single point, 4 runs (164 atoms): 482 to 941 s each on 16 vCPUs (AMD EPYC, Intel Xeon)."]}